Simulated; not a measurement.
{"formula": "Ag14ZnGe", "space_group": "Amm2", "property": "electric field gradients and quadrupole couplings", "method": {"name": "r²SCAN", "program": "dft", "known_error": "In our tests on 74 crystals, 83 quadrupole couplings of various elements lay typically 10% from the measured ones, and within 25% four times in five, though small ones can be far off."}, "notes": ["The gradients are for atoms at rest. Vzz is the tensor's principal value of largest size. A coupling is the size of eQVzz/h, for the isotope's tabulated quadrupole moment Q (Stone, IAEA, INDC(NDS)-0833, 2021). A site's number counts its element's sites in the structure's order."], "caution": "Some of these results are doubtful; see the notes after them.", "values": {"sites": {"Ag1": {"Vzz_1e21_V_per_m2": null}, "Ag2": {"Vzz_1e21_V_per_m2": null}, "Ag3": {"Vzz_1e21_V_per_m2": null}, "Ag4": {"Vzz_1e21_V_per_m2": null}, "Ag5": {"Vzz_1e21_V_per_m2": null}, "Ag6": {"Vzz_1e21_V_per_m2": 1.5, "asymmetry": 0.14}, "Ag7": {"Vzz_1e21_V_per_m2": null}, "Zn": {"Vzz_1e21_V_per_m2": 1.28, "asymmetry": 0.24, "Vzz_axis": "along b (towards a neighbouring Ge)", "isotope": "67Zn", "quadrupole_coupling_size_MHz": 3.77, "highest_NQR_line_MHz": 1.12}, "Ge": {"Vzz_1e21_V_per_m2": null}}}, "structure": {"cell": {"a": 9.414, "b": 5.807, "c": 10.024}, "sites": [["Ag", "2a", 0, 0, 0], ["Ag", "2a", 0, 0, 0.5001], ["Ag", "4c", 0.2486, 0, 0.1682], ["Ag", "4c", 0.2514, 0, 0.6693], ["Ag", "4d", 0, 0.2494, 0.7512], ["Ag", "4e", 0.5, 0.2495, 0.0867], ["Ag", "8f", 0.2541, 0.248, 0.9174], ["Zn", "2b", 0.5, 0, 0.8337], ["Ge", "2b", 0.5, 0, 0.3355]], "relaxed_in": "r²SCAN", "starting_structure": "a calculated one from the Alexandria database"}, "ground_state": {"method": "r²SCAN", "program": "dft", "energy_above_hull_meV_per_atom": 42, "magnetic_order": "none"}, "notes_on_the_results": {"notes": ["In 10²¹ V/m², Vzz comes out as +0.56 (asymmetry 0.75) at Ag1, +0.36 (asymmetry 0.95) at Ag2, −0.76 (asymmetry 0.26) at Ag3, −0.54 (asymmetry 0.08) at Ag4, +0.45 (asymmetry 0.49) at Ag5, +0.96 (asymmetry 0.52) at Ag7 and −1.32 (asymmetry 0.66) at Ge. That isn't given as a value, since it changes much with the k-points.", "At Zn, a coarser mesh of k-points changes the gradient by 20%.", "At Ag6, a coarser mesh of k-points may change the gradient by up to a quarter, or by 0.04 × 10²¹ V/m² where it is small.", "Where the asymmetry is near 1, Vzz's sign and axis say little."]}, "run_times": {"this_property": ["r²SCAN single point with electric field gradients, 2 runs (16 atoms): 27 s (847 k-points) and 49 s (336 k-points) on 16 vCPUs."]}}